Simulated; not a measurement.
{"formula": "Ti5Ir4Zn", "space_group": "P4/mmm", "property": "relaxed structure and formation energy", "method": {"name": "r²SCAN", "program": "dft", "known_error": "On alloys and other crystals with few anions or none in our tests, it missed measured formation enthalpies by 0.05 eV per atom and volumes by 1.5% on average. Its competing phases and elements may have used any of our builds. Put on one zero, their energies agreed within 0.13 meV per atom in nine of ten, but about one magnetic run in fifty ended in another state."}, "notes": ["A learned potential took the relaxation's first steps, and DFT finished it. No distortion of lower symmetry was looked for, except any that an order of spins or orbitals brings, so the crystal may be unstable against one.", "The values with spin–orbit coupling rest on a further run, with no atom moved. All the others leave it out.", "The hull is built from a list of measured and predicted phases of these elements, in the same method. Most of those were relaxed by a learned potential and then loosely by DFT, which in a few left the potential's cell as it was.", "In our tests the cohesive energies of 22 transition metals missed by 0.4 eV per atom on average, and a compound carries its elements' errors in proportion.", "The states at the Fermi level are averaged over about 0.1 eV.", "A label such as Ti1 counts that element's sites, in the structure's order.", "The formation energy is relative to ω-Ti (lower in r²SCAN than its usual form), fcc Ir and hcp Zn.", "Our list of phases has no other structure of this formula, so none was compared."], "caution": "Some of these results are doubtful; see the notes after them.", "structure": {"cell": {"a": 3.184, "c": 14.773}, "sites": [["Ti", "1a", 0, 0, 0], ["Ti", "2g", 0, 0, 0.1983], ["Ti", "2g", 0, 0, 0.3974], ["Ir", "2h", 0.5, 0.5, 0.0993], ["Ir", "2h", 0.5, 0.5, 0.2988], ["Zn", "1d", 0.5, 0.5, 0.5]], "relaxed_in": "r²SCAN", "before_relaxation": {"source": "a calculated one from the Alexandria database", "space_group": "P4/mmm", "cell": {"a": 3.199, "c": 14.892}, "sites": [["Ti", "1a", 0, 0, 0], ["Ti", "2g", 0, 0, 0.1986], ["Ti", "2g", 0, 0, 0.3969], ["Ir", "2h", 0.5, 0.5, 0.0991], ["Ir", "2h", 0.5, 0.5, 0.2985], ["Zn", "1d", 0.5, 0.5, 0.5]]}}, "values": {"formation_energy_eV_per_atom": -0.751, "energy_above_hull_meV_per_atom": 80, "cohesive_energy_eV_per_atom": 6.09, "band_gap_eV": 0.0, "states_at_fermi_level_per_eV_per_atom": 0.98, "unenhanced_sommerfeld_coefficient_mJ_per_K2_per_mol_of_atoms": 2.3, "density_g_per_cm3": 11.9, "volume_Å3_per_atom": 14.98, "magnetic_order": "none", "formation_energy_with_spin_orbit_eV_per_atom": -0.747, "band_gap_with_spin_orbit_eV": 0.0, "states_at_fermi_level_with_spin_orbit_per_eV_per_atom": 0.98, "dimensions_of_bonding": 3, "is_polar": false, "nearest_neighbours_Å": {"Ti–Ir": 2.68, "Ti–Zn": 2.71}, "neighbours": {"Ti1": "8 Ir at 2.69 Å and 6 Ti (2 at 2.93 and 4 at 3.18 Å)", "Ti2": "8 Ir (4 at 2.68 and 4 at 2.70 Å) and 6 Ti (1 at 2.93, 1 at 2.94 and 4 at 3.18 Å)", "Ti3": "4 Ir at 2.68 Å, 4 Zn at 2.71 Å and 6 Ti (1 at 2.94, 1 at 3.03 and 4 at 3.18 Å)", "Ir1": "8 Ti (4 at 2.68 and 4 at 2.69 Å) and 2 Ir at 2.93 and 2.95 Å", "Ir2": "8 Ti (4 at 2.68 and 4 at 2.70 Å), 1 Ir at 2.95 Å and 1 Zn at 2.97 Å", "Zn": "8 Ti at 2.71 Å, 2 Ir at 2.97 Å and 4 Zn at 3.18 Å"}, "lowest_mixture_of_other_formulas": [{"formula": "TiIr", "space_group": "Cmmm", "share_of_atoms": 0.7, "formation_energy_eV_per_atom": -0.957, "structure_is_from": "OQMD"}, {"formula": "Ti2Ir", "space_group": "I4/mmm", "share_of_atoms": 0.15, "formation_energy_eV_per_atom": -0.781, "structure_is_by_analogy": true}, {"formula": "TiZn2", "space_group": "P6_3/mmc", "share_of_atoms": 0.15, "formation_energy_eV_per_atom": -0.29, "structure_is_from": "the Materials Project"}], "energy_above_that_mixture_meV_per_atom": 80}, "notes_on_the_results": {"notes": ["In a separate calculation of its elastic constants at 0 K, a strain lowered the structure's energy, so it came out mechanically unstable. These values are for it undistorted.", "No lower state came from starting with parallel or opposed spins. The first, coarse run had moments, which died in the relaxation."]}, "run_times": {"relaxation_and_ground_state": ["The learned potential PET-MAD, first guess at the structure, which DFT may not use (10 atoms): 12 s on 4 vCPUs (AMD EPYC).", "r²SCAN single point, 20 runs (10 atoms): from 12 s (64 k-points, spin-polarised) to 41 s (256 k-points, spin-polarised, light settings) on 4 vCPUs (AMD EPYC), summing to 9.2 min.", "r²SCAN single point, 2 runs (20 atoms, 128 k-points, spin-polarised, light settings): 14 s each on 16 vCPUs (AMD EPYC).", "r²SCAN relaxation, 3 runs (10 atoms): from 13 s (576 k-points, 4 steps) to 21 s (256 k-points, spin-polarised, 5 steps) on 16 vCPUs (AMD EPYC), summing to 50 s.", "r²SCAN single point with band energies (10 atoms, 288 k-points, bands at 162 k-points): 11 s on 16 vCPUs (AMD EPYC).", "r²SCAN single point with density of states (10 atoms, 162 k-points, 1,296-point k-mesh for the density of states): 14 s on 4 vCPUs (AMD EPYC).", "r²SCAN+SOC single point with density of states (10 atoms, 162 k-points, 1,296-point k-mesh for the density of states): 31 s on 16 vCPUs (AMD EPYC).", "Together these used 71 vCPU-minutes."]}}